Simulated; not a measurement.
{"formula": "Y2Ag3MgSe6", "space_group": "C2/m", "property": "orbital make-up of the electronic states", "method": {"name": "r²SCAN, with Löwdin's projections of the states", "program": "our DFT code", "known_error": "In our tests on 61 crystals, our DFT code and VASP agreed within 0.05 eV on a centre and 1 point on a share nine times in ten, but another choice of orbitals often changes a share by 10 to 60% of itself, and typically moves a centre by 0.1 eV, or by 0.3 for an early metal's d and 0.7 for a metal's p."}, "notes": ["Our DFT code projects the states on free atoms' orbitals, made orthogonal by Löwdin's method, and our own script averages over energy, so counts and shares are approximate.", "A shell's centre is the mean energy of the middle 80% of its filled states, over all its element's atoms, and its marks are the means around their 10% and 90% points. Its count includes its share of the bonds, so a formally empty shell has one too.", "Energies are from the Fermi level, and states are counted down to −12 eV, or −17 for Y 4d and Se 4p. A shell may have gaps between its marks, so its centre is a mean and needn't be a level. Weight in a distant band can pull a mark far out, and the centre too.", "Densities of states are of both spins, and are converged to about 5%, except beside narrow peaks and in dips. Those at the Fermi level are averaged over about 0.1 eV, so beside a steep edge they take in its tail.", "The rest of the states lies in shells that aren't named, such as most elements' outer s, or in no orbital, as between the atoms. Most metals' empty p shells aren't projected on, so their neighbours' counts and shares take in part of that weight.", "The d shell of Y is wide enough to take in part of the neighbours' states, so its weight in the filled states and at the Fermi level can be too high.", "These states are calculated without spin–orbit coupling, which would split Se 4p."], "values": {"filled_shells": {"Ag 4d": {"electrons_per_atom": 9.8, "centre_eV": -3.32, "lower_mark_eV": -4.3, "upper_mark_eV": -1.7}, "Y 4d": {"electrons_per_atom": 1.8, "centre_eV": null, "lower_mark_eV": null, "upper_mark_eV": -0.8}, "Se 4p": {"electrons_per_atom": 4.9, "centre_eV": -2.41, "lower_mark_eV": -4.3, "upper_mark_eV": -0.6}}, "states_at_the_fermi_level_per_eV_per_atom": 0.33, "mean_states_per_eV_per_atom_in_ranges_from_the_fermi_level": {"−1.5 to 0 eV": 0.7, "−0.3 to 0 eV": 0.47, "0 to 0.3 eV": 0.26, "0 to 1.5 eV": 0.056}, "shares_at_the_fermi_level_percent": {"Se 4p": 73, "Ag 4d": 19, "Y 4d": 4, "the rest": 4}, "states_at_the_fermi_level_per_eV_per_atom_of_its_element": {"Ag 4d": 0.25, "Y 4d": 0.072, "Se 4p": 0.48}}, "structure": {"cell": {"a": 18.77, "b": 4.057, "c": 7.649, "beta": 102.73}, "sites": [["Ag", "2a", 0, 0, 0], ["Ag", "4i", 0.3441, 0, 0.6683], ["Y", "4i", 0.3379, 0, 0.1658], ["Mg", "2c", 0, 0, 0.5], ["Se", "4i", 0.1471, 0, 0.5699], ["Se", "4i", 0.1809, 0, 0.1045], ["Se", "4i", 0.4942, 0, 0.2374]], "relaxed_in": "r²SCAN", "starting_structure": "a calculated one from the Alexandria database"}, "ground_state": {"method": "r²SCAN", "program": "our DFT code", "energy_above_hull_meV_per_atom": 85, "magnetic_order": "none"}, "notes_on_the_results": {"notes": ["Part of Y 4d lies far down, among the s bands, which pull its lower mark down to −11.5 eV, and can pull its centre too, which comes out at −3.42 eV, so neither is given as a value.", "Within 1.5 eV of the Fermi level the density of states, per eV and atom and averaged over about 0.1 eV, is highest (0.96) at −0.95 eV. Within 1.5 eV of the Fermi level it is lowest (0.000) at +1.30 eV.", "The remaining notes are on the crystal's structure and ground state.", "The ground state's Fermi level lies about 0.4 eV below a gap of about 1.8 eV, with 1 hole between them for every 12 atoms."]}, "run_times": {"this_property": ["Our DFT code, r²SCAN single point with density of states (12 atoms, 405 k-points, 2,601-point k-mesh for the density of states): 64 s on 16 vCPUs (AMD EPYC)."]}}